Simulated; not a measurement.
{"formula": "K2GeSe3", "space_group": "P-1", "property": "point defect", "of": {"defect": "interstitial H"}, "method": {"name": "DD-RSH-CAM supercell at one k-point, with the atoms held where r²SCAN+rVV10 left them after a search in PBEsol, and corrected for its size", "program": "VASP 6.6.1, with our DFT code for the band gap and the permittivities, and pydefect 0.10.1 for the correction", "known_error": "Hydrogen's levels were 0.13 eV from measured ones on average in eight semiconductors."}, "notes": ["Charges from +1 to −1 were calculated, in a supercell of 48 atoms whose images lie 11.6 Å apart. There, at one mean-value k-point, away from Γ, VASP relaxed eleven defect structures with PBEsol, and then, with r²SCAN+rVV10, the best at each charge that the defect held. A relaxation stops, often at its first step in the second functional, once it is predicted to gain under 4 meV more in the first or 8 meV in the second, and that gain is counted. One that runs out of steps may have up to 50 meV left. The size correction (after Kumagai and Oba) uses a static permittivity of 6.7 to 8.1 by axis.", "Only its likeliest places were calculated, so a lower one may have been missed. Only the nearest neighbours are listed, so longer bonds may be left out.", "The remaining notes are on the crystal's structure and ground state.", "The gap in r²SCAN+rVV10 is typically 20 to 30% too narrow, by our tests."], "values": {"host_band_gap_eV": 3.64, "stable_charges": [1, -1], "transition_levels": [{"charges": "+1/-1", "above_valence_band_eV": 2.17, "below_conduction_band_eV": 1.47}]}, "structure": {"cell": {"a": 6.811, "b": 7.371, "c": 8.497, "alpha": 74.47, "beta": 72.64, "gamma": 66.77}, "sites": [["K", "2i", 0.1004, 0.2023, 0.1176], ["K", "2i", 0.3563, 0.5368, 0.3146], ["Ge", "2i", 0.3594, 0.0596, 0.6872], ["Se", "2i", 0.1564, 0.3874, 0.716], ["Se", "2i", 0.2761, 0.9552, 0.4705], ["Se", "2i", 0.3708, 0.8132, 0.921]], "relaxed_in": "r²SCAN+rVV10", "starting_structure": "a calculated one from the Materials Project"}, "ground_state": {"method": "r²SCAN+rVV10", "program": "our DFT code", "energy_above_hull_meV_per_atom": 0, "magnetic_order": "none"}, "notes_on_the_results": {"notes": ["VASP then ran DD-RSH-CAM on three of the defect's structures and on the perfect cell, with the atoms held. Those are the states that were stable in r²SCAN or might become so, and the hybrid hasn't tested any other charge. The valence-band top is the perfect cell's highest level, moved by r²SCAN's step from its k-point to the true top, and the gap of 3.6 eV is DD-RSH-CAM's by our DFT code. DD-RSH-CAM's share of exact exchange falls from 100% at short range to 24% at long range, which is the inverse of the crystal's electronic permittivity, and is half way between at 0.4 Å.", "As the Fermi level rises through the gap, the defect's charge goes from +1 to −1. (+1/−1) lies 2.17 eV above the valence-band top and 1.47 eV below the conduction-band bottom. It takes more than one electron at once (negative U), and there the charge 0 lies 0.52 eV higher.", "Counting from the valence-band top, the study from r²SCAN+rVV10's energies, in HSE06's gap of 2.7 eV, has (+1/−1) at 1.48 eV. That puts (+1/−1) 1.18 eV below HSE06's conduction-band bottom.", "At a charge of +1, it has 1 Se at 1.52 Å. At a charge of −1, it has 1 Ge at 1.53 Å, and one Ge atom has moved 1.0 Å towards it."]}, "run_times": {"this_property": ["Our DFT code, r²SCAN DFPT permittivity and Born charges with their ground state (12 atoms, 48 k-points, further k-points of its own for the field's response): 35 s on 16 vCPUs (Intel Xeon).", "Our DFT code, RPA@r²SCAN dielectric matrix at one q-point with its ground state (12 atoms, 2 k-points, 1,538 empty bands, 150 eV screening cutoff): 26 s on 16 vCPUs (AMD EPYC).", "Our DFT code, DD-RSH-CAM single point (12 atoms, 36 k-points): 96 s on 32 vCPUs (AMD EPYC).", "Our DFT code, DD-RSH-CAM's screened stand-in single point with band energies (12 atoms, 36 k-points, bands at 3 k-points): 2.6 min on 32 vCPUs (Intel Xeon).", "Our DFT code, r²SCAN single point, 2 runs (12 atoms): 11 s (36 k-points) and 33 s (120 k-points) on 4 vCPUs (Intel Xeon 6975P-C).", "Our DFT code, r²SCAN single point with band energies, 2 runs (12 atoms): 13 s (60 k-points, bands at 4 k-points) and 25 s (36 k-points, bands at 106 k-points) on 4 vCPUs.", "Our DFT code, r²SCAN single point with band energies, 2 runs (12 atoms, 36 k-points): 9 s (bands at 45 k-points) and 24 s (bands at 53 k-points) on 16 vCPUs (AMD EPYC).", "Our DFT code, HSE06 single point with band energies (12 atoms, 36 k-points, bands at 3 k-points): 1.9 min on 32 vCPUs (AMD EPYC).", "Our DFT code, r²SCAN DFPT Γ-point phonons, permittivity and Born charges with their ground state (12 atoms, 48 k-points, further k-points of its own for the field's response): 46 s on 16 vCPUs (AMD EPYC).", "pydefect, finite-size charge corrections, 13 runs: 2 to 3 s each on 4 vCPUs (AMD EPYC), summing to 35 s.", "Its runs, timed or not, include those on the perfect crystal, and the semilocal search for the defect's structures."]}}